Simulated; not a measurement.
{"formula": "PdAsSe", "space_group": "P2_13", "property": "phonon-limited electrical resistivity", "method": {"name": "Harmonic phonons and their coupling to the electrons by linear response in r²SCAN, without spin–orbit coupling, and then the Boltzmann equation, whose result our own script scales to the converged plasma energy", "program": "dft", "known_error": "In our tests it gave 0.35 to 1.6 times the measured resistivities of 37 compounds, and typically 0.85 times."}, "notes": ["The mesh of phonons stands for a supercell 12 Å wide. The electrons' smearing of 0.4 eV, with which the phonons were calculated, can hide a weak charge-density wave. For the sums over the Fermi surface, the phonons and their coupling were interpolated onto a much denser mesh.", "The wire is a square one along an edge of the cubic cell, whose walls scatter every electron diffusely. Wires in other directions may differ: in our two tests on cubic metals, they gave up to 7% more in NiAl, and about twice as much in ReO₃.", "In our tests on 20 superconductors, λ in r²SCAN was typically 1.5 times the value inferred from experiment."], "caution": "Some of these results are doubtful; see the notes after them.", "values": {"resistivity_300K_microohm_cm": 40, "resistivity_rise_300K_percent_per_K": 0.36, "resistivity_77K_microohm_cm": 6.3, "resistivity_of_8nm_wire_along_best_of_three_axes_300K_microohm_cm": 66, "current_weighted_mean_free_path_300K_nm": 5.7, "drude_lifetime_300K_fs": 9.4, "electronic_thermal_conductivity_by_wiedemann_franz_300K_W_per_m_K": 18, "plasma_energy_eV": 3.6, "root_mean_square_fermi_speed_1e6_m_per_s": 0.39, "states_of_both_spins_at_fermi_level_per_eV_per_atom": 0.64, "electron_phonon_coupling_lambda": 0.49, "transport_electron_phonon_coupling": 0.49, "phonon_energy_below_which_half_of_the_transport_coupling_lies_meV": 16, "phonon_energy_below_which_half_of_the_resistivity_at_77K_lies_meV": 14}, "structure": {"cell": {"a": 6.142}, "sites": [["Pd", "4a", 0.2422, 0.2422, 0.2422], ["As", "4a", 0.6348, 0.6348, 0.6348], ["Se", "4a", 0.8628, 0.8628, 0.8628]], "relaxed_in": "r²SCAN", "starting_structure": "a measured one from the Crystallography Open Database"}, "ground_state": {"method": "r²SCAN", "program": "dft", "energy_above_hull_meV_per_atom": 0, "magnetic_order": "none"}, "notes_on_the_results": {"notes": ["The density of states is averaged over much less than 0.1 eV, and a mean over that range differs from it.", "In μΩ cm, the resistivity is 1207 times the transport coupling, λ_tr, over the square of the plasma energy in eV, times 0.96 for how fully 300 K excites the phonons, and times 0.91 for the rest: the current favours the states that scatter least, and the bands change within kT of the Fermi level. The rise with temperature and the value at 77 K are by Ziman's formula, which at 77 K lay 10 to 80% above the full Boltzmann equation in our tests.", "The mean free path isn't scaled to the converged plasma energy, and its convergence with the mesh for the Fermi surface wasn't checked. With an eighth of the points on the mesh for the Fermi surface, the resistivity comes out 12% lower, and the wire's differs by 10%. That is usually mostly the coarser mesh's own error, and no error bar. The full mesh's density of states is within 3% of the converged one. There were 2 runs, in which the phonons' mesh, the k-points and the Fermi surface's mesh stood for supercells of the following widths. At 12, 37 and 86 Å, the Fermi surface wasn't well resolved, and λ was 0.61. The run at 12, 37 and 123 Å gave this result. The phonons' own mesh wasn't refined.", "The Fermi level lies on a narrow peak, where the density of states is 46% above its mean over about 0.2 eV either way. The smeared phonons don't feel that peak, and scattering would wash it out, so λ may be too high. Spin fluctuations are left out, and if they are strong here they would add to the resistivity.", "The remaining notes are on the crystal's structure and ground state.", "Learned potentials relaxed some other structures of this formula and put them higher, and DFT didn't calculate them, so one may still be lower."]}, "run_times": {"this_property": ["r²SCAN single point, 2 runs (12 atoms): 10 s (54 k-points) and 24 s (432 k-points) on 4 vCPUs (AMD EPYC).", "r²SCAN relaxation (12 atoms, 250 k-points, 2 steps): 11 s on 16 vCPUs (AMD EPYC).", "r²SCAN DFPT electron–phonon coupling with its ground state, Boltzmann resistivity and Eliashberg equations, 2 runs (12 atoms, 6×6×6 k-mesh, 2×2×2 q-mesh): 39 min (20×20×20 fine k- and q-mesh) and 53 min (14×14×14 fine k- and q-mesh) on 60 vCPUs (AMD EPYC).", "Together these used 92 vCPU-hours."]}}